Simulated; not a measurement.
{"series": "Permittivity and gap: perovskite CaMO₃, as a (110) film at −2% biaxial strain", "what_changes": "M", "about": "These values are gathered from the members' own records, and the series may have further members that aren't given here. A pair of members is compared in the methods that have both. The methods disagree on it if two put it in opposite orders, each by more than any stated margin, and it's otherwise too close to tell if one is within that margin. Signs are counted likewise. A percentage is null where the mean size is within the margin. Agreement between methods doesn't show that they're right.", "quantities": [{"quantity": "1000 over the static permittivity normal to the film", "methods_and_checks": [{"for": ["Hf", "Zr"], "about": "DFT in VASP at 0 K, in small ordered cells, from structures that the learned potential PET-MAD proposed. Each functional has its own relaxations. A ferroelectric cell's permittivity is that of one frozen domain. So a dopant or strain that makes it more polar can lower it here, and yet raise it at room temperature, by bringing the Curie point nearer. No such permittivity has a check against measurements. Of the checks against measurements that bear on such cells, r²SCAN+rVV10 passed 2 and missed 1, as the members' records say."}, {"for": ["Ti"], "about": "DFT in VASP at 0 K, in small ordered cells, from structures that the learned potential PET-MAD proposed. Each functional has its own relaxations. A ferroelectric cell's permittivity is that of one frozen domain. So a dopant or strain that makes it more polar can lower it here, and yet raise it at room temperature, by bringing the Curie point nearer. No such permittivity has a check against measurements. Of the checks against measurements that bear on such cells, r²SCAN+rVV10 passed 2 and missed 3, as the members' records say. Undoped CaTiO₃'s permittivity in r²SCAN+rVV10 is about 290 to 590 along its axes, against a measured 170 at room temperature (quoted by Železný and others)."}], "agreement": {"margin": 0.5, "all methods": {"on_each_pair's_order": {"agree": 3, "disagree": 0}}, "LDA against r²SCAN+rVV10": {"on_each_pair's_order": {"agree": 3, "disagree": 0}, "mean_difference": 1.1, "mean_absolute_difference_as_percent_of_the_mean_size": 6.0}}}, {"quantity": "1000 over the mean static permittivity", "methods_and_checks": [{"for": ["Hf", "Zr"], "about": "DFT in VASP at 0 K, in small ordered cells, from structures that the learned potential PET-MAD proposed. Each functional has its own relaxations. A ferroelectric cell's permittivity is that of one frozen domain. So a dopant or strain that makes it more polar can lower it here, and yet raise it at room temperature, by bringing the Curie point nearer. No such permittivity has a check against measurements. Of the checks against measurements that bear on such cells, r²SCAN+rVV10 passed 2 and missed 1, as the members' records say."}, {"for": ["Ti"], "about": "DFT in VASP at 0 K, in small ordered cells, from structures that the learned potential PET-MAD proposed. Each functional has its own relaxations. A ferroelectric cell's permittivity is that of one frozen domain. So a dopant or strain that makes it more polar can lower it here, and yet raise it at room temperature, by bringing the Curie point nearer. No such permittivity has a check against measurements. Of the checks against measurements that bear on such cells, r²SCAN+rVV10 passed 2 and missed 3, as the members' records say. Undoped CaTiO₃'s permittivity in r²SCAN+rVV10 is about 290 to 590 along its axes, against a measured 170 at room temperature (quoted by Železný and others)."}], "agreement": {"margin": 0.5, "all methods": {"on_each_pair's_order": {"agree": 3, "disagree": 0}}, "LDA against r²SCAN+rVV10": {"on_each_pair's_order": {"agree": 3, "disagree": 0}, "mean_difference": 0.433, "mean_absolute_difference_as_percent_of_the_mean_size": 6.6}}}, {"quantity": "the permittivity between fields of ±1 MV/cm normal to the film", "methods_and_checks": [{"for": ["Hf", "Zr"], "about": "DFT in VASP at 0 K, in small ordered cells, from structures that the learned potential PET-MAD proposed. Each functional has its own relaxations. For such cells it has no check against measurements."}, {"for": ["Ti"], "about": "DFT in VASP at 0 K, in small ordered cells, from structures that the learned potential PET-MAD proposed. Each functional has its own relaxations. Of the checks against measurements that bear on such cells, r²SCAN+rVV10 passed none and missed 1, as the members' records say."}], "agreement": {"margin": 5.0, "all methods": {"on_each_pair's_order": {"agree": 2, "disagree": 0, "too_close_to_tell": 1}}, "LDA against r²SCAN+rVV10": {"on_each_pair's_order": {"agree": 2, "disagree": 0, "too_close_to_tell": 1}, "mean_difference": -18.1, "mean_absolute_difference_as_percent_of_the_mean_size": 20.3}}}, {"quantity": "the gap, in eV", "methods_and_checks": ["DFT in VASP at 0 K, in small ordered cells, from structures that the learned potential PET-MAD proposed. Each functional has its own relaxations, but for the hybrids and any G₀W₀, which are on the r²SCAN+rVV10 structures. Of the checks against measurements that bear on such cells, HSE06 passed 1 and missed none, as the members' records say."], "agreement": {"margin": 0.02, "all methods": {"on_each_pair's_order": {"agree": 3, "disagree": 0}}, "LDA against r²SCAN+rVV10": {"on_each_pair's_order": {"agree": 3, "disagree": 0}, "mean_difference": -0.553, "mean_absolute_difference_as_percent_of_the_mean_size": 13.3}, "HSE06 against r²SCAN+rVV10": {"on_each_pair's_order": {"agree": 3, "disagree": 0}, "mean_difference": 1.12, "mean_absolute_difference_as_percent_of_the_mean_size": 27.1}, "dielectric-dependent hybrid against r²SCAN+rVV10": {"on_each_pair's_order": {"agree": 3, "disagree": 0}, "mean_difference": 1.4, "mean_absolute_difference_as_percent_of_the_mean_size": 33.7}}}]}